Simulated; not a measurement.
{"formula": "SrGdCuSe2S", "space_group": "Cmcm", "property": "Mössbauer parameters", "of": {"nucleus": "155Gd"}, "method": {"name": "r²SCAN", "program": "dft", "known_error": "In our tests its isomer shifts missed 17 measured ones by 0.02 mm/s on average, of a range of 0.7."}, "notes": ["The parameters are for atoms at rest. Velocities are for the γ ray of 86.5 keV. The coupling is eQVzz, for the ground level's tabulated quadrupole moment Q of +1270 mb (Stone, IAEA, INDC(NDS)-0833, 2021).", "The isomer shift is against a source in SmPd₃, from the density at the nucleus by a straight line that is fitted to the measured shifts of 17 sites. Thirteen of those sites are in closely related silicides, and none is in an oxide. In our tests on three metals, Vzz was 0.4 to 1.6 times the measured one.", "Spin–orbit coupling is left out, which can move the gradients at and beside Gd. In our tests it moved some heavy elements' by next to nothing, and Bi's in Bi₂Se₃ by over half.", "The gradients are those of the magnetic state, whose order, uneven filling of the orbitals or slight distortion can give a site a gradient or an asymmetry that the structure's symmetry forbids.", "Where the asymmetry is near 1, the signs and Vzz's axis say little.", "The remaining notes are on the crystal's structure and ground state.", "The gap in r²SCAN is typically 20 to 30% too narrow, by our tests.", "r²SCAN can choose the wrong magnetic order, or give one to a crystal that really has none."], "values": {"sites": {"Gd": {"isomer_shift_mm_per_s": 0.55, "quadrupole_coupling_mm_per_s": -0.7, "Vzz_1e21_V_per_m2": -1.6, "asymmetry": 0.95, "Vzz_axis": "towards a neighbouring S"}}}, "structure": {"cell": {"a": 4.062, "b": 13.406, "c": 10.414}, "sites": [["Sr", "4c", 0, 0.2616, 0.25], ["Gd", "4a", 0, 0, 0], ["Cu", "4c", 0, 0.5255, 0.25], ["Se", "8f", 0, 0.3577, 0.5685], ["S", "4c", 0, 0.9292, 0.25]], "relaxed_in": "r²SCAN", "starting_structure": "a calculated one from the Open Quantum Materials Database"}, "ground_state": {"method": "r²SCAN", "program": "dft", "energy_above_hull_meV_per_atom": 0, "magnetic_order": "antiferromagnetic"}, "notes_on_the_results": {"notes": ["No hyperfine field is given, since in our tests at Eu and Gd its contact part was 3 to 8 times the whole measured field."]}, "run_times": {"this_property": ["r²SCAN single point with electric field gradients (12 atoms, 144 k-points, spin-polarised): 23 s on 16 vCPUs (AMD EPYC)."]}}